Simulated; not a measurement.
{"formula": "FrCuVF6", "space_group": "Imma", "property": "effective masses", "method": {"name": "r²SCAN+U without spin–orbit coupling or phonons, as the bare bands' conductivity masses, averaged over each edge's carriers at 300 K", "program": "The DFT code and BoltzTraP2 26.3.1"}, "notes": ["A carrier's mass is the harmonic mean over directions.", "The distance to the next band is the least at one k-point, among the states within 0.1 eV of the edge.", "The masses are averaged over magnetic domains.", "A density-of-states mass is that of one band with both spins which would hold as many carriers.", "The moments are held in their order, which a real crystal may have lost at 300 K. Another order, even of nearly the same energy, can halve or double a heavy mass.", "These masses can depend strongly on the U, and with the same U two codes differed by a quarter in one of our tests. Real carriers in such a crystal may hop as small polarons, which are left out.", "Coordinates of k are in the reciprocal axes of the conventional cell.", "The remaining notes are on the crystal's structure and ground state.", "Nearly all the compounds of Fr from which the hull is built are copies of like elements' compounds, so a missing competing phase is likelier than usual.", "A non-collinear magnetic order, of which none was calculated, may be lower.", "r²SCAN+U can choose the wrong magnetic order, or give one to a crystal that really has none."], "caution": "Some of these results are doubtful; see the notes after them.", "structure": {"cell": {"a": 7.112, "b": 7.568, "c": 10.572}, "sites": [["Fr", "4e", 0, 0.25, 0.6217], ["Cu", "4c", 0.25, 0.25, 0.25], ["V", "4a", 0, 0, 0], ["F", "4e", 0, 0.25, 0.3106], ["F", "4e", 0, 0.25, 0.9384], ["F", "16j", 0.192, 0.0496, 0.1212]], "relaxed_in": "r²SCAN+U (U = 1 eV on V)", "starting_structure": "a guess, made by putting other elements into another crystal's structure, with its cell estimated from like compounds, by learned potentials and a fit to DFT's volumes"}, "values": {"electron_mass_mₑ": 17, "electron_masses_by_direction_mₑ": {"along a": 9.1, "along c": 22, "along b": 48}, "electron_density_of_states_mass_mₑ": 7.0, "effective_density_of_conduction_states_at_300_K_per_cm3": 4.6e+20, "conduction_bottom_at": "zone-boundary point k = (0.5, 0, 0.5)", "distance_to_the_next_conduction_band_of_its_spin_eV": 2.41, "distance_to_the_conduction_bottom_of_the_other_spin_eV": 0.12, "hole_mass_mₑ": 6.4, "hole_masses_by_direction_mₑ": {"along b": 2.9, "along c": 12, "along a": 28}, "hole_density_of_states_mass_mₑ": 5.0, "effective_density_of_valence_states_at_300_K_per_cm3": 2.8e+20, "valence_top_at": "zone-boundary point k = (0, 0, 1)", "distance_to_the_next_valence_band_of_its_spin_eV": 0.07, "distance_to_the_valence_top_of_the_other_spin_eV": 0.77}, "ground_state": {"method": "r²SCAN+U", "program": "dft", "energy_above_hull_meV_per_atom": 0, "magnetic_order": "ferrimagnetic", "kind_of_order_is_decided_in_this_method": false}, "notes_on_the_results": {"notes": ["HSE06 puts the conduction bottom at Γ, so the electrons' masses may differ from these.", "The gap of these bands, 0.42 eV, is well under HSE06's, 2.78, but HSE06 can overstate the gaps of such compounds, so either may be the nearer.", "The real crystal may be a metal, without these band edges.", "The remaining notes are on the crystal's structure and ground state.", "The magnetic order is undecided, since the lowest states are too close to rank with confidence.", "The gap depends on the order: in r²SCAN+U and on the same k-points, another state, with opposed spins and no net moment, has a gap that is 0.08 eV wider.", "In its magnetic order, a distortion shifts atoms by up to 0.01 Å, which is averaged out in the structure that is given.", "The crystal has moments on Cu, which has no U, and in our tests on such compounds the gap in r²SCAN+U was typically a third of HSE06's."], "on_the_method": {"known_error": "We have no test on magnets or on bands as narrow as its electrons' and holes', whose masses depend strongly on the functional and the U, and whose real carriers often hop as small polarons."}}, "run_times": {"this_property": ["r²SCAN+U single point with band energies, 4 runs (18 atoms, 144 k-points, spin-polarised): from 2.4 min (bands at 57 k-points) to 3.1 min (bands at 320 k-points) on 16 vCPUs (Intel Xeon), summing to 11 min.", "BoltzTraP2, band interpolation and Boltzmann transport (18 atoms, 6 bands, 312 irreducible k-points): 4 s on 4 vCPUs (Intel Xeon).", "Together these used 2.9 vCPU-hours."]}}